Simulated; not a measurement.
{"material": "amorphous SiO₂/largely crystalline HfO₂ with an oxide layer of 75% Tm and 25% Po", "family": "dipole layers between amorphous silica and largely crystalline hafnia", "design": {"dopant": "Po", "codopant": "Tm", "share": 75}, "added_cations_1e14_per_cm2": {"Po": 1.81, "Tm": 5.44}, "method": "Learned potentials made this structure. NEP89 quenched the two films, and PET-MAD relaxed them, and then, with every mass set to 25 u, melted the middle of the stack at 5000 K, held it at 3200 K for 4.5 ps, cooled it to 1400 K in 9 ps and then to 100 K, and relaxed it. r²SCAN in our DFT code at 500 eV (PAW, Γ point, dipole correction) then relaxed it for up to 12 steps, towards 0.12 eV/Å. Atoms tagged 0 stayed where the potentials put them, and those tagged 2 moved as one body. The undoped stacks' and crystalline oxides' values were calculated beforehand in our DFT code, with the same PAW files. A threshold shift is the vacuum step of a blank, which is the same stack with a layer of HfO₂, less this stack's. The learned potential is poor for open 4f shells, so it melted Lu in place of Tm, and only the DFT relaxation tells the two apart. There Tm is trivalent, with its 4f electrons held in the core, so their levels are left out of the gap.", "check_against_measurements": "This method missed its check: for six elements, differences between mean shifts were 0.32 V off, where 0.25 was allowed and predicting no change gives 0.44. That supports a large change's direction, and not its size. The other quantities are unchecked. No measured shift was compared for Po. No measured shift was compared for Tm.", "limits": "There is no silicon channel, gate metal or fixed charge, and the layer was put at the interface by hand. The potentials have no explicit long-range electrostatics. PET-MAD's energies favour large dipoles more than r²SCAN's do, so it probably exaggerates differences between layers. The slab's free faces can set its gap. The melt's height is fixed by an assumed volume for each oxide, which the added thickness mostly repeats.", "note": "This is one small glass. Its step scatters from glass to glass by 0.6 to 1.2 V, depending on the layer, so only the mean of many is a prediction. A state's shares are as our DFT code divides it among the atoms, and another division would give other shares.", "caution": "Some of these results are doubtful; see the notes after them.", "zero_of_the_shifts": "The blank only adds HfO₂ to HfO₂, which should shift nothing, yet its vacuum step lies 0.26 ± 0.05 V from that of the stack with no layer, for an unknown cause. So the zero of these shifts is unsure by about that much, and those from the blank were mostly more negative than the measured ones.", "threshold_shift_of_all_cells_V": {"mean": -0.529, "standard_error": 0.073, "cells": 125, "mean_from_the_stack_with_no_layer": -0.262}, "r2SCAN": {"vacuum_step_hafnia_less_silica_eV": -0.309, "slab_gap_eV": 1.881, "highest_filled_state_shares": {"O": 0.96, "Si": 0.0, "Hf": 0.04, "Tm": 0.0, "Po": 0.0}, "lowest_empty_state_shares": {"O": 0.46, "Si": 0.01, "Hf": 0.03, "Tm": 0.03, "Po": 0.47}, "threshold_shift_V": -0.793, "largest_force_left_eV_per_angstrom": 0.116, "dopants": {"Po": {"effective_coordination_number": 4.02, "oxygen_bond_angstrom": 2.099, "share_of_its_oxygens_on_Si": 0.44, "share_of_its_oxygens_on_Hf": 0.56}, "Tm": {"effective_coordination_number": 5.49, "oxygen_bond_angstrom": 2.213, "share_of_its_oxygens_on_Si": 0.26, "share_of_its_oxygens_on_Hf": 0.7}}, "Si_O_Si_bridges": 43, "oxygens_on_one_Si": 11, "O_O_bonds": 0}, "structure_from_the_learned_potentials": {"cell_angstrom": [10.5, 10.5, 29.0], "elements": "O Si O Si O O Si Si O Si O Si O O O O Si O O O O Si Si O O O Si O O O O O Si O O O O Si O O O O Si O O Si Si Si O O O Si O O Si O O O O O O Si Si O O O O O Si Si Si Si O O O O O Hf O Hf O Hf O O O O Hf O O O Hf O O O Hf Hf O O O O O Hf O O O Hf O O O O O Hf Hf Hf Hf Hf Hf O O Hf O O O O Hf Hf O Hf O O Hf O Hf O O O O Hf Hf Hf O O O O Tm O O O Tm O O O Po O O Tm Tm O O Tm O Po O O Tm", "tags": "110001111000001110101000011001101010100010010100000011001001111111111100121211121111221212211211111221221222122112122122212212122222111122121211111111111111111111111", "positions_angstrom": [[2.251, 8.274, 10.825], [6.549, 2.358, 11.042], [5.775, 4.204, 5.418], [0.482, 7.724, 6.061], [7.397, 4.171, 7.428], [2.755, 3.923, 9.93], [6.821, 10.109, 11.444], [1.131, 8.658, 11.945], [6.863, 3.638, 11.955], [7.151, 4.893, 5.981], [1.87, 5.605, 8.297], [2.647, 4.184, 8.307], [4.549, 8.046, 6.319], [10.038, 4.964, 7.293], [6.982, 2.646, 9.519], [6.109, 5.907, 10.901], [5.945, 6.999, 9.741], [0.224, 9.252, 5.517], [7.432, 7.688, 9.635], [6.677, 8.81, 7.432], [4.98, 1.936, 11.061], [1.114, 0.074, 5.97], [10.056, 5.0, 5.662], [2.691, 8.866, 8.222], [0.391, 0.531, 7.338], [1.924, 6.5, 15.724], [0.646, 5.396, 16.574], [0.072, 7.45, 7.637], [1.223, 1.496, 5.188], [10.034, 6.057, 9.71], [5.287, 9.973, 12.029], [8.544, 4.627, 5.157], [3.315, 8.858, 9.742], [0.797, 4.043, 5.181], [1.37, 2.021, 10.734], [3.434, 2.932, 5.473], [6.847, 10.11, 9.815], [5.918, 7.465, 6.95], [4.088, 4.281, 7.572], [10.306, 6.548, 5.179], [0.166, 7.293, 11.988], [8.363, 1.619, 7.523], [0.286, 5.98, 8.317], [0.298, 9.975, 11.412], [2.669, 10.062, 6.023], [7.07, 5.228, 12.053], [9.507, 0.617, 8.145], [7.537, 9.067, 8.778], [5.611, 6.534, 8.243], [2.092, 7.518, 6.009], [8.942, 9.605, 8.25], [4.738, 3.371, 6.375], [9.94, 1.81, 12.35], [9.736, 1.117, 9.675], [7.131, 2.637, 7.912], [1.788, 3.089, 7.435], [8.652, 5.591, 11.883], [5.706, 2.26, 7.146], [6.842, 6.506, 6.013], [2.446, 3.444, 12.73], [3.611, 10.412, 10.069], [0.068, 1.095, 11.073], [1.828, 3.497, 11.218], [0.632, 4.636, 11.516], [1.078, 4.266, 15.327], [1.522, 5.6, 17.966], [4.687, 8.0, 10.05], [6.541, 5.775, 13.464], [4.161, 0.586, 11.437], [10.126, 5.903, 11.298], [1.808, 2.898, 5.797], [3.081, 8.616, 6.657], [10.2, 4.101, 17.5], [1.954, 9.013, 23.839], [7.313, 6.848, 18.657], [5.454, 9.011, 23.835], [0.733, 9.684, 18.383], [8.267, 7.492, 16.951], [3.567, 3.707, 18.374], [3.705, 2.614, 23.401], [2.199, 0.208, 20.208], [3.398, 2.137, 19.794], [9.931, 1.333, 17.522], [3.935, 4.142, 15.17], [3.707, 4.083, 22.01], [7.207, 4.082, 22.019], [3.582, 5.65, 19.013], [1.963, 6.57, 23.783], [7.108, 4.461, 17.284], [0.204, 4.086, 22.022], [7.204, 2.609, 23.405], [1.614, 1.362, 15.523], [5.741, 9.977, 19.974], [8.954, 6.569, 23.79], [0.394, 10.417, 16.511], [0.405, 4.494, 19.415], [9.492, 8.951, 16.052], [5.371, 2.258, 19.879], [2.064, 5.254, 20.261], [1.958, 3.762, 23.831], [7.208, 1.357, 21.819], [2.74, 9.608, 18.578], [3.713, 6.611, 21.825], [0.197, 1.36, 21.824], [4.593, 6.337, 17.215], [5.457, 5.2, 22.307], [0.202, 9.332, 22.025], [7.207, 6.61, 21.828], [6.972, 7.152, 15.555], [3.703, 9.331, 22.018], [8.952, 3.76, 23.839], [7.242, 4.854, 19.303], [5.949, 10.417, 16.278], [3.706, 7.862, 23.412], [5.761, 8.319, 18.917], [0.204, 7.865, 23.418], [8.954, 5.201, 22.315], [1.281, 2.729, 19.625], [5.456, 1.317, 23.771], [7.205, 7.862, 23.415], [3.703, 1.356, 21.819], [9.088, 5.166, 20.101], [7.207, 9.329, 22.02], [5.456, 6.567, 23.784], [8.521, 2.834, 17.08], [0.203, 2.613, 23.409], [5.379, 5.341, 19.985], [5.456, 10.445, 22.302], [0.207, 6.612, 21.833], [8.952, 9.012, 23.843], [1.953, 10.448, 22.308], [5.452, 3.759, 23.832], [3.588, 7.719, 16.095], [1.612, 8.938, 13.455], [6.97, 1.31, 17.393], [4.626, 9.23, 17.438], [1.953, 1.321, 23.776], [8.953, 10.449, 22.308], [7.03, 1.199, 19.583], [1.958, 5.202, 22.309], [3.62, 7.823, 19.164], [8.951, 1.318, 23.782], [8.092, 2.921, 19.224], [2.241, 9.299, 16.43], [5.851, 5.262, 15.605], [7.16, 9.791, 14.705], [3.282, 1.035, 18.12], [8.733, 0.194, 20.163], [5.988, 7.98, 13.721], [4.538, 1.18, 15.611], [9.853, 0.547, 14.756], [7.33, 1.11, 11.766], [9.051, 9.39, 13.999], [4.615, 9.107, 14.915], [3.09, 0.764, 12.566], [0.121, 0.892, 19.613], [3.198, 2.533, 16.514], [9.824, 6.337, 16.472], [7.552, 8.906, 12.241], [10.469, 2.533, 14.211], [4.319, 6.681, 14.483], [2.606, 5.238, 14.064], [7.088, 9.11, 17.586], [8.74, 3.086, 15.186], [2.971, 10.469, 14.422]]}, "structure_after_r2SCAN": {"cell_angstrom": [10.5, 10.5, 29.0], "elements": "O Si O Si O O Si Si O Si O Si O O O O Si O O O O Si Si O O O Si O O O O O Si O O O O Si O O O O Si O O Si Si Si O O O Si O O Si O O O O O O Si Si O O O O O Si Si Si Si O O O O O Hf O Hf O Hf O O O O Hf O O O Hf O O O Hf Hf O O O O O Hf O O O Hf O O O O O Hf Hf Hf Hf Hf Hf O O Hf O O O O Hf Hf O Hf O O Hf O Hf O O O O Hf Hf Hf O O O O Tm O O O Tm O O O Po O O Tm Tm O O Tm O Po O O Tm", "tags": "110001111000001110101000011001101010100010010100000011001001111111111100121211121111221212211211111221221222122112122122212212122222111122121211111111111111111111111", "positions_angstrom": [[2.273, 8.397, 10.82], [6.592, 2.402, 11.04], [5.775, 4.204, 5.418], [0.482, 7.724, 6.061], [7.397, 4.171, 7.428], [2.774, 3.954, 9.934], [6.847, 10.152, 11.405], [1.137, 8.748, 11.93], [6.91, 3.68, 11.948], [7.151, 4.893, 5.981], [1.87, 5.605, 8.297], [2.647, 4.184, 8.307], [4.549, 8.046, 6.319], [10.038, 4.964, 7.293], [7.013, 2.68, 9.515], [6.114, 5.915, 10.887], [5.943, 7.01, 9.736], [0.224, 9.252, 5.517], [7.43, 7.695, 9.634], [6.677, 8.81, 7.432], [5.017, 2.001, 11.052], [1.114, 0.074, 5.97], [10.056, 5.0, 5.662], [2.691, 8.866, 8.222], [0.391, 0.531, 7.338], [1.934, 6.621, 15.59], [0.618, 5.514, 16.476], [0.072, 7.45, 7.637], [1.223, 1.496, 5.188], [10.014, 6.074, 9.694], [5.307, 10.026, 11.974], [8.544, 4.627, 5.157], [3.345, 8.91, 9.719], [0.797, 4.043, 5.181], [1.364, 2.079, 10.659], [3.434, 2.932, 5.473], [6.852, 10.141, 9.779], [5.918, 7.465, 6.95], [4.088, 4.281, 7.572], [10.306, 6.548, 5.179], [0.178, 7.375, 11.943], [8.363, 1.619, 7.523], [0.286, 5.98, 8.317], [0.276, 10.059, 11.427], [2.669, 10.062, 6.023], [7.098, 5.271, 12.043], [9.507, 0.617, 8.145], [7.537, 9.067, 8.778], [5.611, 6.534, 8.243], [2.092, 7.518, 6.009], [8.942, 9.605, 8.25], [4.738, 3.371, 6.375], [9.922, 1.944, 12.26], [9.724, 1.137, 9.654], [7.131, 2.637, 7.912], [1.788, 3.089, 7.435], [8.674, 5.657, 11.884], [5.706, 2.26, 7.146], [6.842, 6.506, 6.013], [2.359, 3.466, 12.747], [3.708, 10.466, 9.961], [0.064, 1.167, 11.037], [1.818, 3.536, 11.212], [0.661, 4.727, 11.507], [1.124, 4.374, 15.267], [1.489, 5.772, 17.854], [4.688, 8.013, 10.044], [6.543, 5.841, 13.426], [4.195, 0.637, 11.356], [10.138, 5.975, 11.285], [1.808, 2.898, 5.797], [3.081, 8.616, 6.657], [10.179, 4.262, 17.392], [1.912, 9.158, 23.703], [7.287, 6.959, 18.539], [5.413, 9.156, 23.699], [0.744, 9.825, 18.257], [8.267, 7.602, 16.871], [3.544, 3.872, 18.264], [3.663, 2.758, 23.265], [2.182, 0.363, 20.071], [3.386, 2.302, 19.693], [9.947, 1.478, 17.382], [3.966, 4.258, 15.095], [3.666, 4.228, 21.874], [7.165, 4.227, 21.883], [3.562, 5.813, 18.924], [1.921, 6.715, 23.648], [7.109, 4.583, 17.182], [0.162, 4.231, 21.886], [7.162, 2.754, 23.27], [1.625, 1.483, 15.414], [5.696, 10.132, 19.827], [8.912, 6.714, 23.654], [0.401, 10.545, 16.405], [0.384, 4.646, 19.315], [9.485, 9.075, 15.991], [5.363, 2.447, 19.747], [2.038, 5.401, 20.132], [1.916, 3.907, 23.695], [7.167, 1.502, 21.684], [2.757, 9.771, 18.468], [3.671, 6.756, 21.689], [0.155, 1.505, 21.688], [4.593, 6.469, 17.09], [5.415, 5.345, 22.171], [0.16, 9.476, 21.889], [7.166, 6.754, 21.692], [6.984, 7.287, 15.46], [3.661, 9.476, 21.882], [8.911, 3.905, 23.703], [7.211, 4.962, 19.219], [5.956, 10.554, 16.175], [3.664, 8.007, 23.276], [5.771, 8.459, 18.797], [0.162, 8.01, 23.283], [8.913, 5.346, 22.179], [1.263, 2.879, 19.466], [5.414, 1.462, 23.635], [7.163, 8.007, 23.279], [3.662, 1.501, 21.683], [9.047, 5.309, 19.969], [7.165, 9.474, 21.885], [5.414, 6.712, 23.649], [8.523, 2.962, 16.97], [0.161, 2.758, 23.273], [5.345, 5.494, 19.869], [5.414, 10.59, 22.166], [0.165, 6.757, 21.697], [8.911, 9.158, 23.707], [1.911, 10.594, 22.172], [5.41, 3.904, 23.696], [3.587, 7.847, 15.994], [1.631, 9.015, 13.434], [6.976, 1.442, 17.265], [4.644, 9.372, 17.312], [1.911, 1.466, 23.64], [8.911, 10.594, 22.173], [7.01, 1.349, 19.484], [1.916, 5.347, 22.173], [3.623, 7.97, 19.004], [8.909, 1.463, 23.646], [8.102, 3.044, 19.106], [2.264, 9.45, 16.31], [5.859, 5.386, 15.545], [7.172, 9.926, 14.591], [3.326, 1.185, 18.012], [8.695, 0.328, 20.021], [5.995, 8.079, 13.631], [4.535, 1.312, 15.51], [9.889, 0.625, 14.589], [7.362, 1.144, 11.745], [9.053, 9.466, 13.969], [4.636, 9.221, 14.808], [3.063, 0.785, 12.424], [0.098, 1.027, 19.493], [3.179, 2.682, 16.429], [9.813, 6.464, 16.277], [7.576, 8.942, 12.175], [10.533, 2.648, 14.116], [4.312, 6.792, 14.38], [2.643, 5.336, 14.021], [7.101, 9.238, 17.473], [8.778, 3.19, 15.08], [3.005, 10.594, 14.349]]}, "notes_on_the_results": {"known_limit": "Where our DFT code holds a lanthanide's 4f shell in the core, it uses pslibrary's PAW files with an added f projector. That projector was set by agreement with VASP, so a repeat in VASP isn't wholly independent. "}, "run_times": ["melt and quench of 2 cells with the learned potential PET-MAD, 64 runs (165 atoms): 2,279 to 7,648 s each on 4 vCPUs (AMD EPYC, Intel Xeon).", "r²SCAN relaxation in our DFT code, 127 runs (165 atoms): 363 to 1,879 s each on 16 vCPUs (AMD EPYC, Intel Xeon).", "HSE06 single point in our DFT code, 4 runs (165 atoms): 775 to 1,304 s each on 16 vCPUs (AMD EPYC, Intel Xeon)."]}